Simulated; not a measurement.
{"formula": "Y2MgAu3Zn4", "space_group": "P-4m2", "property": "orbital make-up of the electronic states", "method": {"name": "r²SCAN, with Löwdin's projections of the states", "program": "our DFT code", "known_error": "In our tests on 61 crystals, our DFT code and VASP agreed within 0.05 eV on a centre and 1 point on a share nine times in ten, but another choice of orbitals often changes a share by 10 to 60% of itself, and typically moves a centre by 0.1 eV, or by 0.3 for an early metal's d and 0.7 for a metal's p."}, "notes": ["Our DFT code projects the states on free atoms' orbitals, made orthogonal by Löwdin's method, and our own script averages over energy, so counts and shares are approximate.", "A shell's centre is the mean energy of the middle 80% of its filled states, over all its element's atoms, and its marks are the means around their 10% and 90% points. Its count includes its share of the bonds, so a formally empty shell has one too.", "In our tests against measurement (in arXiv:1505.05245 and arXiv:2007.11150), r²SCAN put the d states of Zn and Cd 1.6 to 3.2 eV too high.", "Energies are from the Fermi level, and states are counted down to −12 eV, or −17 for Y 4d and Zn 3d. A shell may have gaps between its marks, so its centre is a mean and needn't be a level. Weight in a distant band can pull a mark far out, and the centre too.", "Densities of states are of both spins, and are converged to about 5%, except beside narrow peaks and in dips. Those at the Fermi level are averaged over about 0.1 eV, so beside a steep edge they take in its tail.", "The d shell of Y is wide enough to take in part of the neighbours' states, so its weight in the filled states and at the Fermi level can be too high.", "These states are calculated without spin–orbit coupling, which would split Au 5d."], "caution": "Some of these results are doubtful; see the notes after them.", "values": {"filled_shells": {"Y 4d": {"electrons_per_atom": 2.4, "centre_eV": -2.33, "lower_mark_eV": -6.3, "upper_mark_eV": -0.3}, "Au 5d": {"electrons_per_atom": 9.7, "centre_eV": -5.17, "lower_mark_eV": -6.6, "upper_mark_eV": -4.2}, "Zn 3d": {"electrons_per_atom": 10.0, "centre_eV": -7.58, "lower_mark_eV": -7.9, "upper_mark_eV": -6.8}}, "states_at_the_fermi_level_per_eV_per_atom": 0.45, "mean_states_per_eV_per_atom_in_ranges_from_the_fermi_level": {"−1.5 to 0 eV": 0.42, "−0.3 to 0 eV": 0.46, "0 to 0.3 eV": 0.47, "0 to 1.5 eV": 0.45}, "shares_at_the_fermi_level_percent": {"Y 4d": 43, "Au 5d": 5, "Zn 3d": 1, "the rest": 52}, "states_at_the_fermi_level_per_eV_per_atom_of_its_element": {"Y 4d": 0.96, "Au 5d": 0.071, "Zn 3d": 0.008}}, "structure": {"cell": {"a": 3.998, "c": 12.059}, "sites": [["Y", "2g", 0, 0.5, 0.2549], ["Mg", "1a", 0, 0, 0], ["Au", "1b", 0.5, 0.5, 0], ["Au", "2g", 0, 0.5, 0.6436], ["Zn", "1c", 0.5, 0.5, 0.5], ["Zn", "1d", 0, 0, 0.5], ["Zn", "2g", 0, 0.5, 0.8539]], "relaxed_in": "r²SCAN", "starting_structure": "a calculated one from the Alexandria database"}, "ground_state": {"method": "r²SCAN", "program": "our DFT code", "energy_above_hull_meV_per_atom": 58, "magnetic_order": "none"}, "notes_on_the_results": {"notes": ["Within 1.5 eV of the Fermi level the density of states, per eV and atom and averaged over about 0.1 eV, is highest (0.63) at +0.85 eV. It stays above half of that from −1.13 to +1.23 eV. Within 1.5 eV of the Fermi level it is lowest (0.27) at the upper end of that range.", "The rest of the states lies in shells that aren't named, such as most elements' outer s, or in no orbital, as between the atoms. At the Fermi level it is so large that the named shells are a poor description. Most metals' empty p shells aren't projected on, so their neighbours' counts and shares take in part of that weight."]}, "run_times": {"this_property": ["Our DFT code, r²SCAN single point with density of states (10 atoms, 243 k-points, 1,734-point k-mesh for the density of states): 31 s on 16 vCPUs (AMD EPYC)."]}}